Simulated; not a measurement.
{"formula": "SrTiO3", "space_group": "Pm-3m", "property": "point defect", "of": {"defect": "Al on Ti's site"}, "method": {"name": "HSE06 supercell at one k-point, with the atoms relaxed from where r²SCAN left them after a search in PBEsol, and corrected for its size, with r²SCAN's changes of energy in a larger supercell of 130 atoms", "program": "VASP 6.6.1, with our DFT code for the band gap and the permittivities, and pydefect 0.10.1 for the correction", "known_error": "Only two deep acceptors' levels were checked, which were 0.06 and 0.13 eV deeper than measured; those tests had no larger supercell and no relaxation in the hybrid."}, "notes": ["This Al has no valence electron left to give once the defect's charge is −1, so at +1 the further holes are on the host's atoms, some of which may have formed a new bond. Only the nearest neighbours are listed, so longer bonds may be left out.", "In such a compound of Ti, HSE06's gap may be too wide as well as too narrow, and the levels' depths err with it.", "The remaining notes are on the crystal's structure and ground state.", "The gap in r²SCAN is typically 20 to 30% too narrow, by our tests."], "caution": "Some of these results are doubtful; see the notes after them.", "values": {"host_band_gap_eV": 3.34, "stable_charges": null, "transition_levels": [{"charges": "+1/-1", "above_valence_band_eV": null, "below_conduction_band_eV": null}]}, "structure": {"cell": {"a": 3.907}, "sites": [["Sr", "1a", 0, 0, 0], ["Ti", "1b", 0.5, 0.5, 0.5], ["O", "3c", 0, 0.5, 0.5]], "relaxed_in": "r²SCAN", "starting_structure": "a measured one from the Crystallography Open Database"}, "ground_state": {"method": "r²SCAN", "program": "our DFT code", "energy_above_hull_meV_per_atom": 0, "magnetic_order": "none"}, "notes_on_the_results": {"notes": ["The perfect crystal gains by a distortion that a defect or a carrier set off in another calculation, so it is probably unstable at 0 K, and these numbers are for the undistorted form.", "Charges from +1 to −1 were calculated, in a supercell of 60 atoms whose images lie 9.6 Å apart. There, at one mean-value k-point, away from Γ, VASP relaxed seven defect structures with PBEsol, and then, with r²SCAN, the best at each charge that the defect held. A relaxation stops, often at its first step in the second functional, once it is predicted to gain under 4 meV more in the first or 8 meV in the second, and that gain is counted. One that runs out of steps may have up to 50 meV left. The size correction (after Kumagai and Oba) uses a static permittivity taken as over 200. In our DFT code's perturbation theory with r²SCAN a polar vibration is imaginary, at 87i cm⁻¹, so the crystal has no static permittivity of its own, and that vibration is taken as real and very soft.", "VASP then relaxed the perfect cell and three of the defect's structures in HSE06, on the same lattice. The perfect cell's atoms hardly moved. The valence-band top is the perfect cell's highest level, moved by r²SCAN's step from its k-point to the true top, and the gap of 3.3 eV is HSE06's by our DFT code.", "The study in r²SCAN has these doubts. At a charge of +1, but for the move of the valence-band top to HSE06's, holes are bound hardly more deeply than in the perfect crystal, if at all, and may lie on the host. So that charge isn't counted. Whether a charge more positive than −1 is stable isn't known, since that turns on an energy that this method can't give. The hybrid started only from its structures, so a level beside a charge of +1 isn't settled here either.", "With r²SCAN, VASP also relaxed the states that are stable or nearly so in a larger supercell, of 130 atoms whose images lie 12.4 Å apart, and corrected them likewise. That changed their energies by −0.07 eV at +1, −0.07 eV at 0 and +0.01 eV at −1. HSE06 wasn't run in that cell, and its energies at those charges are given the same changes.", "As the Fermi level rises through the gap, the defect's charge seems to go from +1 to −1. (+1/−1) isn't settled, and came out 0.58 eV above the valence-band top and 2.75 eV below the conduction-band bottom. It takes more than one electron at once (negative U), and there the charge 0 lies 0.28 eV higher.", "Counting from the valence-band top, the study from r²SCAN's energies, in the same gap, has (+1/−1) at 0.44 eV. Not all of that study's levels are settled.", "At a charge of −1, it has 6 O at 1.94 Å, where Ti had 6 O at 1.95 Å. At a charge of +1, it has 6 O at 1.79 to 1.98 Å, where Ti had 6 O at 1.95 Å, and lies 0.3 Å off the site, and one O atom has moved 0.7 Å off its site.", "The defect's own relaxation in HSE06 gained 0.07 eV at +1, 0.03 eV at 0 and 0.01 eV at −1.", "The following capture's numbers are only for information, and aren't settled, since one of its two states isn't counted as stable. At a charge of 0 the defect can capture an electron from the conduction-band bottom, which frees 3.04 eV. The atoms then move, by 2.1 amu^½ Å in mass-weighted distance, and give 1.17 eV to phonons, so the emission peaks at 1.87 eV. Of that relaxation, 0.41 eV is the correction for the cell's size, mostly for the ions' polarisation beyond it. The motion and its forces are only those within the cell. By the forces that set off that motion, the phonons' mean energy is 60 meV, and so the Huang–Rhys factor is 19. That makes the band 0.63 eV wide at half its height in the cold, and 0.69 eV at 300 K. The two states' parabolas cross 0.74 eV up, which is the classical barrier to capture without light. Any error in HSE06's gap passes into these energies. This capture is at the level (0/−1), 0.30 eV above the valence-band top and 3.04 eV below the conduction-band bottom. That isn't among the levels above, since the state at a charge of 0 misses being stable by 0.28 eV where it comes nearest. In that state, with one unpaired electron and 61% of the atoms' spin on one O, it has 6 O at 1.88 to 1.96 Å, where Ti had 6 O at 1.95 Å."]}, "run_times": {"this_property": ["Our DFT code, r²SCAN single point (5 atoms, 128 k-points): 6 s on 4 vCPUs (Intel Xeon Platinum 8259CL).", "Our DFT code, HSE06 single point (5 atoms, 128 k-points): 5 s on 16 vCPUs (AMD EPYC).", "Our DFT code, r²SCAN single point with band energies (5 atoms, 500 k-points, bands at 4 k-points): 4 s on 4 vCPUs (AMD EPYC).", "Our DFT code, r²SCAN DFPT Γ-point phonons, permittivity and Born charges with their ground state (5 atoms, 256 k-points, 256-point k-mesh for the density and further k-points of its own for the field's response): 16 s on 4 vCPUs (Intel Xeon 6975P-C).", "pydefect, finite-size charge corrections, 19 runs: 2 to 3 s each on 4 vCPUs (AMD EPYC), summing to 44 s.", "Its runs, timed or not, include those on the perfect crystal, and the semilocal search for the defect's structures."]}}